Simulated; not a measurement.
{"material": "amorphous Ta₉₃Lu₇ oxide", "nominal_atomic_percent": {"Lu": 2.04, "O": 70.85, "Ta": 27.11}, "how_its_cells_were_made": "The learned potential PET-MAD-S 1.6 cooled 6 melts of about 103 atoms (starting temperature 4100 to 4500 K) at 90 to 99 K/ps, with its pressure corrected to DFT's, to 45% of their starting temperature, and then to 300 K in a few ps. VASP, in r²SCAN+rVV10 without spin, then relaxed each glass's atoms and volume at 0 K. Springs kept the hot anions from pairing. So fast a quench leaves more disorder than a real glass has, and the composition may really crystallise or unmix.", "cell": "Number 1 of 6. One cell's values scatter about the glass's.", "atoms_in_the_cell": {"Lu": 2, "O": 73, "Ta": 28}, "structure": {"method": "A learned potential's quench, last relaxed in r²SCAN+rVV10 by our DFT code.", "cubic_cell_side_angstrom": 11.188, "positions_angstrom": {"Lu": [[3.36, 0.91, 6.39], [6.4, 10.26, 7.2]], "O": [[4.58, 5.25, 2.0], [9.05, 7.71, 9.94], [6.93, 0.03, 3.03], [6.8, 2.3, 10.68], [4.68, 1.16, 10.26], [7.1, 3.67, 2.16], [2.84, 6.51, 0.28], [5.59, 6.55, 6.42], [3.75, 0.77, 4.03], [4.5, 6.96, 9.74], [3.22, 4.87, 5.56], [7.71, 9.91, 0.72], [7.18, 4.48, 6.19], [2.24, 8.55, 8.69], [10.48, 1.1, 9.43], [8.69, 4.11, 9.8], [10.32, 10.63, 1.04], [9.83, 3.9, 6.64], [4.16, 7.05, 3.87], [1.64, 5.63, 9.13], [1.56, 1.68, 5.1], [1.0, 4.77, 1.16], [0.62, 5.94, 6.2], [6.01, 7.41, 0.81], [7.02, 5.87, 8.52], [1.28, 8.34, 4.86], [0.95, 8.65, 10.9], [1.4, 3.01, 10.33], [8.25, 0.02, 6.31], [6.62, 8.51, 9.69], [2.81, 7.14, 6.77], [10.69, 6.0, 3.36], [0.46, 2.43, 2.55], [9.03, 9.5, 3.17], [6.61, 4.93, 0.01], [8.13, 2.31, 8.03], [1.4, 3.56, 7.26], [11.01, 8.28, 7.37], [2.07, 6.12, 3.19], [7.57, 8.33, 7.31], [9.36, 7.29, 4.99], [3.86, 4.29, 10.73], [4.52, 2.7, 6.09], [8.59, 1.63, 1.01], [5.85, 0.05, 5.31], [9.06, 4.37, 4.12], [9.29, 6.11, 7.34], [1.78, 0.03, 11.05], [6.06, 3.49, 8.2], [7.37, 0.17, 8.86], [9.22, 0.91, 3.6], [8.76, 7.34, 1.5], [3.98, 4.94, 7.94], [2.85, 3.35, 3.23], [3.87, 9.63, 10.65], [1.4, 10.99, 2.63], [10.49, 1.27, 6.75], [0.22, 8.41, 2.51], [6.13, 8.91, 4.36], [5.09, 0.74, 7.77], [2.07, 1.12, 8.23], [0.19, 3.96, 4.59], [9.46, 9.97, 8.33], [2.56, 8.81, 1.65], [7.06, 2.48, 4.69], [5.38, 4.79, 4.48], [4.86, 10.69, 1.75], [9.57, 4.08, 1.33], [4.94, 8.83, 7.53], [7.24, 6.29, 3.67], [2.29, 10.25, 6.5], [3.59, 9.4, 4.01], [3.1, 1.53, 1.47]], "Ta": [[9.25, 8.02, 8.11], [2.38, 8.03, 3.39], [8.17, 4.43, 7.91], [3.52, 4.99, 3.62], [2.76, 8.18, 10.39], [0.26, 2.75, 6.07], [2.09, 4.79, 10.76], [5.0, 5.81, 0.28], [3.83, 0.19, 0.34], [2.08, 1.51, 3.12], [1.12, 1.28, 9.74], [6.21, 1.73, 8.96], [5.01, 10.54, 3.66], [7.25, 4.26, 3.88], [5.16, 4.3, 6.55], [7.62, 8.19, 0.11], [7.67, 0.78, 4.67], [8.69, 0.03, 1.9], [5.87, 7.12, 4.65], [5.79, 7.41, 8.34], [2.27, 5.39, 7.23], [7.95, 3.52, 0.31], [9.64, 7.78, 3.12], [10.98, 4.24, 2.5], [10.16, 5.57, 5.44], [9.19, 0.61, 8.03], [1.6, 8.61, 6.79], [0.78, 9.77, 1.24]]}}, "density": {"method": "The volume that VASP's r²SCAN+rVV10 gave after the learned potential's quench.", "known_error": "It was 4% from the measured density (root mean square) in 45 oxide glasses and dense films.", "g_per_cm3": 7.81}, "thermal_conductivity": {"method": "Calculated by the harmonic theory of Allen and Feldman, in r²SCAN+rVV10 without spin, by our plane-wave PAW DFT code. That relaxed the cell's atoms again at its volume, to 0.003 eV/Å, and found its force constants by perturbation theory, at 500 eV and Γ. They were interpolated to 4×4×4 wavevectors, with the long-ranged forces of the Born charges. A mode's diffusivity sums its couplings to the others by the heat flux, and we gave that sum's delta function a Gaussian's standard deviation of 1.1 meV, which is four spacings of the lower half of the modes. The modes have Bose–Einstein statistics, and the structure is frozen at every temperature. Anharmonicity, the long free paths of sound waves, any electrons' heat and a film's interfaces are left out.", "known_error": "It usually reads low, and it failed its check on films. For about 55 bulk oxide glasses at room temperature, it gave a median 0.8 of the measured value, and 0.65 to 1.1 for eight in ten. About a quarter of those were measured as diffusivities, which we multiplied by our own heat capacities. For 19 oxide and nitride films the median was 0.8 too, but that range was 0.5 to 1.6, and it predicted the changes between one laboratory's films no better than assuming none. In–Zn and In–Ga–Zn oxides read 0.45 to 0.75, and no oxide of Hf or Zr could be checked. Other temperatures are nearly unchecked, and the cold values can be much lower still, as Si₃N₄'s was at 100 K.", "cautions": ["Some of these results are doubtful; see the notes after them."], "at_300_k_w_per_m_k": 0.714, "along_x_y_and_z_at_300_k_w_per_m_k": [0.652, 0.742, 0.747], "by_temperature_w_per_m_k": {"100 K": 0.386, "150 K": 0.512, "200 K": 0.6, "250 K": 0.665, "300 K": 0.714, "400 K": 0.778, "500 K": 0.816, "600 K": 0.839}, "notes_on_the_results": {"cautions": ["In this cell, some interpolated modes away from Γ are imaginary, and are left out."]}}, "dielectric_response": {"method": "Perturbation theory in r²SCAN+rVV10 by our DFT code, on a shifted 2×2×2 mesh, with the ions' part from the harmonic modes at Γ. One soft mode can dominate that part in a cell.", "known_error": "These weren't themselves checked against measurements. In 356 oxide cells both constants were a median 2% above those of a method in VASP, whose static constant erred by about 25% against measured oxides. That one was 1.6 to 1.8 times too high for five of nine films with much La or Zr, and only 0.4 to 0.6 of the four highest measured constants, those of Nb₂O₅, SrTa₂O₆, LaLuO₃ and a bismuth borate.", "electronic_dielectric_constant": 4.39, "static_dielectric_constant": 20.6, "mean_born_charges_e": {"Lu": 4.23, "O": -2.51, "Ta": 6.25}}, "run_times": ["r²SCAN+rVV10 relaxation, perturbation theory with a field and Allen–Feldman sums in our DFT code (103 atoms): 653 s on 16 vCPUs (AMD EPYC)."]}